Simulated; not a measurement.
{"material": "amorphous SiO₂/largely crystalline HfO₂ with an oxide layer of 50% Ga and 50% Sn", "family": "dipole layers between amorphous silica and largely crystalline hafnia", "design": {"dopant": "Sn", "codopant": "Ga", "share": 50}, "added_cations_1e14_per_cm2": {"Ga": 3.63, "Sn": 3.63}, "method": "Learned potentials made this structure. NEP89 quenched the two films, and PET-MAD relaxed them, and then, with every mass set to 25 u, melted the middle of the stack at 5000 K, held it at 3200 K for 4.5 ps, cooled it to 1400 K in 9 ps and then to 100 K, and relaxed it. r²SCAN at 500 eV (PAW, Γ point, dipole correction) then relaxed it for up to 12 steps, towards 0.12 eV/Å. Atoms tagged 0 stayed where the potentials put them, and those tagged 2 moved as one body. The undoped stacks' and crystalline oxides' values were calculated beforehand in the DFT code, with the same PAW files. A threshold shift is the vacuum step of a blank, which is the same stack with a layer of HfO₂, less this stack's.", "check_against_measurements": "This method missed its check: for six elements, differences between mean shifts were 0.32 V off, where 0.25 was allowed and predicting no change gives 0.44. That supports a large change's direction, and not its size. The other quantities are unchecked. No measured shift was compared for Ga. No measured shift was compared for Sn.", "limits": "There is no silicon channel, gate metal or fixed charge, and the layer was put at the interface by hand. The potentials have no explicit long-range electrostatics. PET-MAD's energies favour large dipoles more than r²SCAN's do, so it probably exaggerates differences between layers. The slab's free faces can set its gap. The melt's height is fixed by an assumed volume for each oxide, which the added thickness mostly repeats.", "note": "This is one small glass. Its step scatters from glass to glass by 0.6 to 1.2 V, depending on the layer, so only the mean of many is a prediction. A state's shares are as the DFT code divides it among the atoms, and another division would give other shares.", "zero_of_the_shifts": "The blank only adds HfO₂ to HfO₂, which should shift nothing, yet its vacuum step lies 0.26 ± 0.05 V from that of the stack with no layer, for an unknown cause. So the zero of these shifts is unsure by about that much, and those from the blank were mostly more negative than the measured ones.", "threshold_shift_of_all_cells_V": {"mean": 0.035, "standard_error": 0.071, "cells": 122, "mean_from_the_stack_with_no_layer": 0.296}, "r2SCAN": {"vacuum_step_hafnia_less_silica_eV": -1.44, "slab_gap_eV": 3.041, "highest_filled_state_shares": {"O": 0.95, "Si": 0.0, "Hf": 0.05, "Sn": 0.0, "Ga": 0.0}, "lowest_empty_state_shares": {"O": 0.57, "Si": 0.03, "Hf": 0.05, "Sn": 0.32, "Ga": 0.03}, "threshold_shift_V": 0.442, "largest_force_left_eV_per_angstrom": 0.111, "dopants": {"Ga": {"effective_coordination_number": 3.95, "oxygen_bond_angstrom": 1.866, "share_of_its_oxygens_on_Si": 0.33, "share_of_its_oxygens_on_Hf": 0.6}, "Sn": {"effective_coordination_number": 4.98, "oxygen_bond_angstrom": 2.042, "share_of_its_oxygens_on_Si": 0.41, "share_of_its_oxygens_on_Hf": 0.59}}, "Si_O_Si_bridges": 42, "oxygens_on_one_Si": 12, "O_O_bonds": 0}, "structure_from_the_learned_potentials": {"cell_angstrom": [10.5, 10.5, 29.0], "elements": "O O Si Si Si Si O Si O O O Si O O O O O O O O Si Si Si Si O O O O O O O Si O O O O O O Si O Si O O O Si Si Si Si O O Si Si Si O O O Si O O O O O O Si Si Si O O O O O O Hf O O O Hf O Hf O O Hf Hf O Hf O O O O Hf O Hf Hf O O O O O O O O O O O O O O O O Hf O O Hf Hf O Hf O O O O Hf Hf Hf O Hf Hf Hf Hf O O O O O O Hf O O O O Hf Hf O O Hf O O O O Sn Ga O Ga Sn O Ga O O O Sn O O O O Ga O Sn", "tags": "0100001111100111010100100100001000100110110110111110111110110001001100001121112222212221222111221122212121111112122221121212122112112221121121211111111111111111111111", "positions_angstrom": [[1.488, 1.186, 6.931], [4.696, 9.999, 12.338], [5.208, 3.607, 6.275], [2.001, 6.512, 8.496], [0.108, 1.765, 7.625], [2.524, 10.424, 6.705], [0.534, 1.718, 11.774], [9.946, 1.518, 10.593], [1.252, 3.371, 13.697], [3.966, 1.162, 10.348], [1.52, 8.859, 16.957], [10.142, 4.735, 7.925], [2.964, 9.984, 8.224], [6.975, 9.608, 10.884], [4.644, 9.244, 9.826], [9.335, 0.018, 10.451], [0.076, 7.246, 5.131], [0.994, 0.712, 17.996], [6.92, 10.474, 6.144], [2.941, 1.458, 12.79], [5.449, 0.636, 6.477], [6.545, 5.991, 6.417], [3.657, 4.742, 11.432], [3.738, 6.014, 6.14], [5.057, 3.62, 7.891], [6.692, 3.867, 9.894], [7.717, 6.801, 5.661], [5.443, 2.107, 5.798], [2.614, 6.814, 5.307], [1.752, 9.341, 5.773], [2.033, 7.271, 9.915], [5.653, 4.68, 8.955], [9.348, 0.839, 7.116], [1.266, 7.563, 7.5], [8.874, 7.861, 10.202], [9.539, 5.99, 7.105], [3.376, 6.123, 7.725], [5.512, 7.555, 11.714], [0.728, 3.28, 15.229], [9.103, 8.836, 6.246], [5.468, 9.066, 11.181], [0.262, 1.775, 9.216], [10.342, 3.314, 7.145], [9.952, 9.283, 14.818], [8.224, 4.063, 10.333], [9.23, 7.217, 6.061], [4.304, 1.091, 11.985], [9.055, 6.784, 11.424], [4.424, 5.033, 10.006], [9.105, 4.493, 9.087], [1.794, 2.54, 12.385], [4.172, 0.146, 9.102], [1.581, 6.94, 11.441], [0.093, 6.28, 11.456], [10.484, 1.777, 15.342], [1.91, 3.558, 16.26], [3.761, 6.812, 16.495], [7.96, 9.428, 8.341], [2.545, 3.528, 11.327], [8.781, 2.626, 10.807], [6.523, 4.466, 5.849], [3.907, 4.44, 5.712], [3.986, 0.092, 5.958], [8.285, 9.368, 9.95], [1.427, 7.761, 5.883], [8.323, 10.082, 6.914], [4.7, 4.563, 12.628], [2.733, 5.961, 11.956], [5.176, 6.732, 5.95], [1.083, 5.178, 8.536], [6.45, 5.825, 8.067], [5.37, 0.556, 8.097], [7.67, 3.245, 18.787], [9.338, 7.226, 18.4], [7.529, 4.234, 22.046], [2.156, 9.794, 14.697], [7.518, 6.624, 19.556], [7.556, 8.67, 19.436], [7.53, 8.015, 23.425], [0.534, 6.768, 21.844], [4.029, 4.239, 22.056], [5.78, 5.35, 22.33], [4.027, 8.018, 23.431], [7.956, 2.241, 17.157], [5.78, 0.106, 22.338], [0.529, 4.238, 22.056], [9.279, 1.469, 23.818], [5.686, 2.403, 18.509], [2.278, 1.474, 23.825], [4.029, 2.77, 23.449], [5.779, 1.471, 23.816], [5.577, 9.219, 18.717], [8.069, 9.294, 15.724], [7.984, 7.199, 16.107], [2.279, 9.166, 23.862], [2.279, 3.918, 23.869], [0.484, 5.238, 18.107], [4.28, 8.358, 16.863], [9.276, 3.914, 23.867], [0.532, 9.492, 22.046], [4.022, 1.52, 21.862], [5.822, 5.366, 20.228], [2.278, 6.723, 23.809], [0.674, 8.518, 19.502], [7.528, 1.516, 21.86], [6.257, 2.983, 15.357], [9.483, 2.9, 19.436], [2.255, 5.665, 20.19], [9.804, 4.1, 15.638], [0.565, 10.411, 16.16], [0.265, 6.63, 15.451], [4.017, 6.768, 21.845], [5.942, 1.349, 16.559], [0.531, 8.016, 23.43], [5.781, 9.162, 23.857], [2.279, 0.112, 22.343], [7.529, 9.489, 22.039], [9.216, 5.628, 20.31], [7.595, 0.64, 15.133], [4.028, 9.493, 22.046], [2.254, 9.528, 18.648], [0.529, 2.769, 23.45], [4.108, 1.573, 19.643], [9.28, 6.719, 23.797], [0.452, 1.631, 19.731], [9.279, 5.35, 22.329], [2.279, 5.356, 22.334], [4.109, 6.434, 19.716], [5.539, 0.135, 20.196], [5.782, 3.916, 23.868], [4.668, 0.56, 15.314], [2.311, 0.448, 20.215], [5.777, 6.722, 23.796], [0.531, 1.521, 21.863], [7.529, 2.767, 23.446], [3.689, 8.37, 19.509], [9.601, 0.181, 20.097], [9.278, 9.159, 23.855], [6.582, 9.95, 17.136], [9.55, 5.921, 16.777], [9.281, 0.106, 22.339], [5.558, 1.974, 12.392], [7.528, 6.762, 21.842], [0.41, 6.531, 19.721], [2.496, 2.934, 19.127], [9.318, 9.83, 17.201], [3.067, 6.03, 17.783], [8.112, 3.143, 13.377], [4.126, 9.238, 14.968], [9.328, 9.206, 18.974], [8.456, 7.506, 12.747], [6.416, 6.494, 15.528], [1.149, 8.022, 14.429], [5.739, 7.181, 18.634], [2.065, 4.285, 17.933], [4.019, 0.24, 18.133], [6.045, 8.249, 14.586], [4.963, 5.789, 16.211], [8.438, 2.495, 15.182], [3.056, 7.258, 15.04], [8.199, 5.379, 11.303], [1.482, 8.164, 12.498], [6.737, 5.575, 13.977], [6.688, 7.124, 12.976], [7.827, 5.052, 18.027], [6.171, 3.578, 13.413]]}, "structure_after_r2SCAN": {"cell_angstrom": [10.5, 10.5, 29.0], "elements": "O O Si Si Si Si O Si O O O Si O O O O O O O O Si Si Si Si O O O O O O O Si O O O O O O Si O Si O O O Si Si Si Si O O Si Si Si O O O Si O O O O O O Si Si Si O O O O O O Hf O O O Hf O Hf O O Hf Hf O Hf O O O O Hf O Hf Hf O O O O O O O O O O O O O O O O Hf O O Hf Hf O Hf O O O O Hf Hf Hf O Hf Hf Hf Hf O O O O O O Hf O O O O Hf Hf O O Hf O O O O Sn Ga O Ga Sn O Ga O O O Sn O O O O Ga O Sn", "tags": "0100001111100111010100100100001000100110110110111110111110110001001100001121112222212221222111221122212121111112122221121212122112112221121121211111111111111111111111", "positions_angstrom": [[1.488, 1.186, 6.931], [4.775, 9.89, 12.335], [5.208, 3.607, 6.275], [2.001, 6.512, 8.496], [0.108, 1.765, 7.625], [2.524, 10.424, 6.705], [0.606, 1.672, 11.74], [9.982, 1.5, 10.584], [1.428, 3.35, 13.59], [4.031, 1.122, 10.378], [1.84, 8.652, 16.736], [10.142, 4.735, 7.925], [2.964, 9.984, 8.224], [7.021, 9.508, 10.867], [4.665, 9.226, 9.802], [9.35, 0.01, 10.454], [0.076, 7.246, 5.131], [1.443, 0.506, 17.811], [6.92, 10.474, 6.144], [3.039, 1.4, 12.775], [5.449, 0.636, 6.477], [6.545, 5.991, 6.417], [3.74, 4.652, 11.421], [3.738, 6.014, 6.14], [5.057, 3.62, 7.891], [6.704, 3.874, 9.905], [7.717, 6.801, 5.661], [5.443, 2.107, 5.798], [2.614, 6.814, 5.307], [1.752, 9.341, 5.773], [2.132, 7.233, 9.917], [5.653, 4.68, 8.955], [9.348, 0.839, 7.116], [1.266, 7.563, 7.5], [8.976, 7.847, 10.157], [9.539, 5.99, 7.105], [3.376, 6.123, 7.725], [5.553, 7.456, 11.649], [0.971, 3.142, 15.121], [9.103, 8.836, 6.246], [5.511, 8.973, 11.128], [0.289, 1.76, 9.209], [10.342, 3.314, 7.145], [10.312, 9.118, 14.672], [8.245, 4.057, 10.314], [9.23, 7.217, 6.061], [4.405, 1.003, 11.996], [9.166, 6.772, 11.381], [4.454, 5.05, 10.005], [9.083, 4.497, 9.056], [1.907, 2.47, 12.299], [4.172, 0.146, 9.102], [1.695, 6.864, 11.431], [0.189, 6.245, 11.411], [10.768, 1.621, 15.174], [2.176, 3.357, 16.138], [4.128, 6.646, 16.325], [7.96, 9.428, 8.341], [2.647, 3.435, 11.224], [8.826, 2.622, 10.769], [6.523, 4.466, 5.849], [3.907, 4.44, 5.712], [3.986, 0.092, 5.958], [8.336, 9.34, 9.932], [1.427, 7.761, 5.883], [8.323, 10.082, 6.914], [4.793, 4.395, 12.595], [2.798, 5.842, 11.97], [5.176, 6.732, 5.95], [1.083, 5.178, 8.536], [6.45, 5.825, 8.067], [5.37, 0.556, 8.097], [8.068, 3.047, 18.626], [9.76, 7.061, 18.254], [7.981, 4.012, 21.864], [2.527, 9.663, 14.563], [7.943, 6.424, 19.408], [7.971, 8.469, 19.273], [7.982, 7.793, 23.243], [0.986, 6.546, 21.662], [4.481, 4.018, 21.874], [6.232, 5.128, 22.148], [4.48, 7.796, 23.249], [8.293, 2.052, 16.991], [6.232, -0.116, 22.156], [0.982, 4.017, 21.874], [9.731, 1.247, 23.636], [6.091, 2.229, 18.415], [2.73, 1.252, 23.643], [4.481, 2.548, 23.267], [6.232, 1.249, 23.634], [6.006, 9.019, 18.548], [8.438, 9.129, 15.508], [8.355, 7.047, 15.965], [2.732, 8.944, 23.68], [2.731, 3.696, 23.687], [0.876, 5.06, 17.937], [4.601, 8.202, 16.712], [9.728, 3.692, 23.685], [0.984, 9.271, 21.864], [4.474, 1.298, 21.68], [6.267, 5.161, 20.05], [2.73, 6.501, 23.627], [1.15, 8.316, 19.293], [7.98, 1.294, 21.678], [6.501, 2.819, 15.283], [9.898, 2.644, 19.224], [2.696, 5.44, 20.007], [10.046, 3.928, 15.537], [0.918, 10.282, 15.998], [0.615, 6.41, 15.297], [4.469, 6.547, 21.663], [6.263, 1.138, 16.454], [0.983, 7.794, 23.248], [6.234, 8.94, 23.675], [2.732, -0.11, 22.161], [7.982, 9.267, 21.857], [9.666, 5.427, 20.125], [7.914, 0.472, 14.946], [4.48, 9.271, 21.864], [2.702, 9.309, 18.402], [0.981, 2.547, 23.268], [4.522, 1.367, 19.495], [9.733, 6.497, 23.615], [0.888, 1.411, 19.556], [9.731, 5.128, 22.147], [2.731, 5.134, 22.152], [4.541, 6.236, 19.53], [5.966, -0.074, 20.023], [6.234, 3.694, 23.686], [5.016, 0.401, 15.167], [2.752, 0.201, 20.015], [6.23, 6.5, 23.614], [0.983, 1.299, 21.681], [7.981, 2.545, 23.264], [4.116, 8.168, 19.332], [10.055, -0.052, 19.917], [9.73, 8.937, 23.673], [6.977, 9.755, 16.962], [9.903, 5.742, 16.643], [9.733, -0.116, 22.157], [5.702, 1.831, 12.386], [7.98, 6.54, 21.66], [0.858, 6.338, 19.552], [2.899, 2.728, 18.962], [9.682, 9.69, 17.025], [3.438, 5.857, 17.61], [8.279, 3.061, 13.272], [4.477, 9.094, 14.778], [9.737, 9.007, 18.773], [8.56, 7.49, 12.7], [6.784, 6.361, 15.393], [1.517, 7.873, 14.412], [6.167, 6.983, 18.457], [2.451, 4.1, 17.791], [4.473, 0.072, 17.942], [6.335, 8.104, 14.456], [5.343, 5.635, 16.078], [8.702, 2.327, 15.015], [3.427, 7.075, 14.872], [8.27, 5.386, 11.272], [1.656, 8.086, 12.47], [6.923, 5.44, 13.817], [6.806, 6.988, 12.826], [8.245, 4.859, 17.877], [6.318, 3.453, 13.374]]}, "run_times": ["melt and quench of 2 cells with the learned potential PET-MAD, 64 runs (166 atoms): 2,485 to 5,979 s each on 4 vCPUs (AMD EPYC, Intel Xeon).", "r²SCAN relaxation, 128 runs (166 atoms): 150 to 1,558 s each on 16 vCPUs (AMD EPYC, Intel Xeon).", "HSE06 single point, 4 runs (166 atoms): 434 to 637 s each on 16 vCPUs (AMD EPYC)."]}